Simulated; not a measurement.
{"material": "amorphous SiO₂/largely crystalline HfO₂ with an oxide layer of 75% C and 25% Dy", "family": "dipole layers between amorphous silica and largely crystalline hafnia", "design": {"dopant": "Dy", "codopant": "C", "share": 75}, "added_cations_1e14_per_cm2": {"C": 5.44, "Dy": 1.81}, "method": "Learned potentials made this structure. NEP89 quenched the two films, and PET-MAD relaxed them, and then, with every mass set to 25 u, melted the middle of the stack at 5000 K, held it at 3200 K for 4.5 ps, cooled it to 1400 K in 9 ps and then to 100 K, and relaxed it. r²SCAN in our DFT code at 500 eV (PAW, Γ point, dipole correction) then relaxed it for up to 12 steps, towards 0.12 eV/Å. Atoms tagged 0 stayed where the potentials put them, and those tagged 2 moved as one body. The undoped stacks' and crystalline oxides' values were calculated beforehand in our DFT code, with the same PAW files. A threshold shift is the vacuum step of a blank, which is the same stack with a layer of HfO₂, less this stack's. The learned potential is poor for open 4f shells, so it melted Y in place of Dy, and only the DFT relaxation tells the two apart. There Dy is trivalent, with its 4f electrons held in the core, so their levels are left out of the gap. In trials with C alone, no chain of bonds joined the silica to the hafnia in 12 of 16 cells. The shift of such a cell is that of two separate faces with the oxide between them, and not of a bonded gate stack. About half of the carbon was free CO₂.", "check_against_measurements": "This method missed its check: for six elements, differences between mean shifts were 0.32 V off, where 0.25 was allowed and predicting no change gives 0.44. That supports a large change's direction, and not its size. The other quantities are unchecked. No measured shift was compared for C. Measured with Dy alone, in other stacks: about −0.25 V from a 1 nm cap, of which an unknown share reached the interface (Van Elshocht et al., Journal of Vacuum Science and Technology B 27, 209, 2009).", "limits": "There is no silicon channel, gate metal or fixed charge, and the layer was put at the interface by hand. The potentials have no explicit long-range electrostatics. PET-MAD's energies favour large dipoles more than r²SCAN's do, so it probably exaggerates differences between layers. The slab's free faces can set its gap. The melt's height is fixed by an assumed volume for each oxide, which the added thickness mostly repeats.", "note": "This is one small glass. Its step scatters from glass to glass by 0.6 to 1.2 V, depending on the layer, so only the mean of many is a prediction. A state's shares are as our DFT code divides it among the atoms, and another division would give other shares.", "caution": "Some of these results are doubtful; see the notes after them.", "zero_of_the_shifts": "The blank only adds HfO₂ to HfO₂, which should shift nothing, yet its vacuum step lies 0.26 ± 0.05 V from that of the stack with no layer, for an unknown cause. So the zero of these shifts is unsure by about that much, and those from the blank were mostly more negative than the measured ones.", "r2SCAN": {"vacuum_step_hafnia_less_silica_eV": -1.763, "slab_gap_eV": 4.351, "highest_filled_state_shares": {"Si": 0.04, "O": 0.94, "Hf": 0.0, "C": 0.0, "Dy": 0.02}, "lowest_empty_state_shares": {"Si": 0.01, "O": 0.44, "Hf": 0.14, "C": 0.41, "Dy": 0.0}, "threshold_shift_V": 0.162, "largest_force_left_eV_per_angstrom": 0.225, "dopants": {"C": {"effective_coordination_number": 2.19, "oxygen_bond_angstrom": 1.195, "share_of_its_oxygens_on_Si": 0.08, "share_of_its_oxygens_on_Hf": 0.23}, "Dy": {"effective_coordination_number": 4.72, "oxygen_bond_angstrom": 2.223, "share_of_its_oxygens_on_Si": 0.62, "share_of_its_oxygens_on_Hf": 0.25}}, "Si_O_Si_bridges": 45, "oxygens_on_one_Si": 6, "O_O_bonds": 0}, "structure_from_the_learned_potentials": {"cell_angstrom": [10.5, 10.5, 30.0], "elements": "Si Si Si Si O Si O O O O O O O O Si O Si O O O O Si Si O Si O Si Si O Si O Si O O Si O O Si Si O Si O O O Si O Si O O O O O O O O Si O O O Si O O O O O O Si O O O Si O O O O Hf Hf Hf O O Hf O Hf O Hf O O Hf O O Hf Hf O O Hf Hf O O Hf Hf O O O O Hf O O Hf O Hf O O Hf O O O O O O O Hf O O O O Hf Hf O O O O O Hf Hf O O O O O O O O Hf Hf O O O O O O O C O Dy O C Dy C C O O O O C C O O", "tags": "10110101010010101001100110010000001010010001110011011111001011010101111012222222211112211112212111111122111221212121221211121121221112221212222211111111111111111111111", "positions_angstrom": [[5.634, 9.878, 12.771], [0.029, 0.477, 6.206], [4.09, 0.979, 10.917], [1.327, 1.123, 9.854], [0.359, 4.674, 5.567], [9.236, 2.417, 11.023], [9.82, 3.483, 7.589], [9.104, 8.977, 12.287], [0.684, 6.24, 7.776], [6.575, 9.424, 11.515], [0.181, 1.954, 5.554], [3.672, 9.9, 7.858], [10.441, 7.532, 9.805], [10.15, 7.222, 5.578], [4.65, 3.693, 9.541], [7.643, 7.976, 5.656], [1.296, 6.97, 9.106], [6.54, 6.491, 7.454], [8.519, 3.264, 5.286], [8.508, 1.211, 11.741], [3.585, 6.264, 12.158], [5.299, 6.483, 8.466], [2.772, 0.63, 7.257], [2.47, 1.256, 11.021], [8.042, 8.98, 11.037], [7.267, 3.893, 7.508], [9.726, 9.904, 8.727], [2.659, 5.205, 11.309], [4.418, 3.445, 7.957], [9.18, 8.419, 6.082], [9.658, 9.838, 5.406], [4.358, 3.107, 6.387], [4.987, 6.878, 5.375], [2.139, 1.494, 8.485], [10.397, 4.75, 12.454], [1.559, 10.446, 6.414], [4.211, 3.09, 17.234], [0.732, 6.16, 6.146], [6.57, 6.749, 5.865], [5.052, 7.904, 9.178], [3.713, 6.039, 6.038], [9.44, 8.628, 7.701], [3.912, 6.239, 7.642], [4.938, 2.135, 10.088], [3.797, 8.937, 9.126], [4.586, 8.63, 13.031], [8.556, 4.02, 8.463], [9.779, 0.637, 7.65], [4.769, 0.721, 12.365], [7.918, 7.437, 10.484], [2.232, 6.563, 5.645], [0.149, 2.128, 10.251], [5.467, 5.162, 9.474], [8.498, 9.878, 9.754], [9.699, 5.686, 11.317], [9.172, 6.528, 10.057], [7.074, 5.351, 5.215], [8.817, 5.601, 8.786], [9.646, 3.344, 12.308], [9.993, 3.36, 5.978], [1.932, 5.847, 10.039], [4.088, 9.967, 10.311], [3.708, 4.437, 5.69], [0.614, 10.165, 9.584], [3.584, 1.677, 6.298], [1.507, 4.567, 12.231], [7.146, 3.866, 5.884], [3.535, 4.027, 10.669], [2.39, 8.14, 9.082], [8.376, 3.216, 9.864], [3.507, 7.469, 13.256], [5.812, 2.971, 5.653], [0.682, 5.452, 21.134], [0.692, 6.671, 24.732], [7.695, 6.671, 24.725], [4.195, 0.052, 23.254], [5.944, 2.716, 24.355], [7.694, 0.054, 23.256], [5.944, 4.187, 22.962], [9.447, 6.716, 22.769], [9.444, 2.716, 24.361], [9.542, 0.366, 19.011], [5.863, 1.465, 20.566], [7.714, 0.601, 21.065], [0.587, 9.512, 19.344], [5.946, 6.715, 22.769], [9.445, 4.187, 22.971], [0.876, 6.067, 17.302], [2.621, 3.116, 19.53], [2.096, 0.24, 19.031], [7.661, 9.838, 19.032], [7.695, 5.302, 23.252], [7.69, 3.864, 24.782], [9.239, 3.209, 19.599], [0.695, 5.304, 23.258], [9.493, 8.512, 16.709], [4.28, 6.748, 14.714], [0.629, 0.173, 21.156], [0.534, 4.065, 19.504], [2.325, 1.382, 20.596], [6.931, 5.007, 13.903], [2.447, 5.859, 18.93], [2.441, 1.467, 22.772], [2.443, 9.44, 22.971], [9.532, 1.601, 20.652], [0.741, 2.642, 20.991], [0.89, 8.014, 20.656], [0.692, 0.054, 23.258], [5.946, 1.464, 22.772], [5.866, 6.942, 20.662], [2.441, 6.718, 22.774], [9.811, 9.346, 14.999], [4.194, 5.303, 23.253], [4.15, 5.376, 21.021], [4.196, 6.669, 24.728], [9.202, 8.369, 19.392], [9.443, 9.438, 22.966], [4.195, 3.862, 24.78], [0.788, 8.36, 17.672], [5.945, 9.436, 22.965], [4.057, 4.39, 19.244], [6.204, 0.672, 18.844], [10.093, 5.882, 18.893], [0.694, 1.422, 24.733], [9.929, 6.73, 16.063], [9.526, 6.789, 20.572], [2.444, 2.716, 24.358], [2.562, 2.367, 14.171], [7.693, 9.113, 24.782], [0.691, 9.114, 24.783], [0.885, 4.147, 17.513], [5.482, 3.263, 19.941], [2.508, 6.866, 20.693], [2.443, 7.966, 24.359], [4.195, 9.111, 24.782], [0.694, 3.864, 24.785], [7.757, 9.255, 17.187], [7.694, 1.421, 24.731], [4.162, 0.602, 21.112], [4.194, 1.42, 24.727], [2.444, 4.189, 22.969], [9.444, 1.467, 22.775], [5.945, 7.965, 24.355], [9.443, 7.965, 24.355], [0.56, 1.24, 13.885], [5.574, 5.985, 18.63], [8.374, 2.217, 15.154], [10.177, 5.508, 13.815], [4.402, 5.824, 16.801], [7.776, 7.157, 14.052], [6.866, 3.478, 16.376], [5.662, 6.275, 17.36], [6.534, 6.737, 16.713], [8.62, 0.24, 13.633], [2.465, 6.208, 15.873], [7.616, 2.851, 15.77], [10.355, 7.629, 13.683], [7.365, 6.071, 13.988], [4.011, 1.996, 16.868], [4.1, 7.938, 20.607], [6.718, 8.535, 20.171], [3.812, 0.936, 16.486], [2.008, 7.893, 13.519], [3.691, 6.3, 15.746], [1.567, 1.808, 14.014], [6.598, 10.24, 13.989], [7.711, 5.933, 21.041]]}, "structure_after_r2SCAN": {"cell_angstrom": [10.5, 10.5, 30.0], "elements": "Si Si Si Si O Si O O O O O O O O Si O Si O O O O Si Si O Si O Si Si O Si O Si O O Si O O Si Si O Si O O O Si O Si O O O O O O O O Si O O O Si O O O O O O Si O O O Si O O O O Hf Hf Hf O O Hf O Hf O Hf O O Hf O O Hf Hf O O Hf Hf O O Hf Hf O O O O Hf O O Hf O Hf O O Hf O O O O O O O Hf O O O O Hf Hf O O O O O Hf Hf O O O O O O O O Hf Hf O O O O O O O C O Dy O C Dy C C O O O O C C O O", "tags": "10110101010010101001100110010000001010010001110011011111001011010101111012222222211112211112212111111122111221212121221211121121221112221212222211111111111111111111111", "positions_angstrom": [[5.506, 9.819, 12.749], [0.029, 0.477, 6.206], [4.036, 0.987, 10.916], [1.297, 1.155, 9.849], [0.359, 4.674, 5.567], [9.202, 2.469, 11.0], [9.82, 3.483, 7.589], [8.937, 9.003, 12.278], [0.684, 6.24, 7.776], [6.452, 9.404, 11.471], [0.181, 1.954, 5.554], [3.672, 9.9, 7.858], [10.394, 7.544, 9.806], [10.15, 7.222, 5.578], [4.608, 3.712, 9.545], [7.643, 7.976, 5.656], [1.25, 6.975, 9.111], [6.54, 6.491, 7.454], [8.519, 3.264, 5.286], [8.397, 1.261, 11.609], [3.41, 6.278, 12.226], [5.299, 6.483, 8.466], [2.772, 0.63, 7.257], [2.425, 1.291, 11.027], [7.932, 8.974, 10.986], [7.267, 3.893, 7.508], [9.726, 9.904, 8.727], [2.556, 5.199, 11.33], [4.418, 3.445, 7.957], [9.18, 8.419, 6.082], [9.658, 9.838, 5.406], [4.358, 3.107, 6.387], [4.987, 6.878, 5.375], [2.139, 1.494, 8.485], [10.305, 4.793, 12.503], [1.559, 10.446, 6.414], [3.658, 3.489, 17.496], [0.732, 6.16, 6.146], [6.57, 6.749, 5.865], [5.028, 7.908, 9.178], [3.713, 6.039, 6.038], [9.44, 8.628, 7.701], [3.912, 6.239, 7.642], [4.882, 2.158, 10.114], [3.765, 8.931, 9.124], [4.406, 8.621, 13.03], [8.556, 4.02, 8.463], [9.779, 0.637, 7.65], [4.7, 0.702, 12.364], [7.839, 7.438, 10.426], [2.232, 6.563, 5.645], [0.127, 2.175, 10.254], [5.452, 5.166, 9.481], [8.465, 9.864, 9.728], [9.604, 5.765, 11.39], [9.126, 6.542, 10.06], [7.074, 5.351, 5.215], [8.817, 5.601, 8.786], [9.546, 3.383, 12.319], [9.993, 3.36, 5.978], [1.838, 5.844, 10.061], [4.002, 9.97, 10.315], [3.708, 4.437, 5.69], [0.589, 10.19, 9.61], [3.584, 1.677, 6.298], [1.398, 4.538, 12.23], [7.146, 3.866, 5.884], [3.494, 4.074, 10.674], [2.359, 8.133, 9.082], [8.341, 3.262, 9.863], [3.217, 7.555, 13.22], [5.812, 2.971, 5.653], [-0.132, 5.984, 21.32], [-0.149, 7.224, 24.92], [6.854, 7.224, 24.913], [3.354, 0.605, 23.442], [5.103, 3.27, 24.543], [6.854, 0.607, 23.444], [5.103, 4.74, 23.15], [8.606, 7.269, 22.957], [8.603, 3.27, 24.549], [8.696, 0.967, 19.166], [5.024, 1.917, 20.741], [6.862, 1.069, 21.253], [-0.317, 10.064, 19.501], [5.105, 7.268, 22.957], [8.604, 4.741, 23.159], [0.134, 6.53, 17.506], [1.775, 3.624, 19.705], [1.229, 0.757, 19.193], [6.858, 10.33, 19.087], [6.854, 5.855, 23.44], [6.85, 4.418, 24.97], [8.359, 3.775, 19.843], [-0.146, 5.857, 23.445], [8.816, 8.891, 16.53], [3.664, 6.91, 14.819], [-0.227, 0.698, 21.33], [-0.344, 4.587, 19.721], [1.474, 1.886, 20.762], [6.766, 4.817, 14.127], [1.667, 6.389, 19.087], [1.6, 2.021, 22.96], [1.602, 9.993, 23.159], [8.658, 2.12, 20.839], [-0.11, 3.153, 21.156], [0.128, 8.544, 20.746], [-0.148, 0.608, 23.446], [5.105, 2.018, 22.96], [5.023, 7.447, 20.798], [1.6, 7.272, 22.962], [9.552, 9.576, 14.904], [3.354, 5.856, 23.441], [3.329, 5.886, 21.198], [3.355, 7.222, 24.915], [8.306, 9.076, 19.998], [8.602, 9.992, 23.154], [3.354, 4.415, 24.968], [-0.202, 8.86, 17.827], [5.104, 9.99, 23.153], [3.24, 4.859, 19.459], [5.413, 1.196, 18.99], [9.287, 6.468, 19.061], [-0.147, 1.975, 24.92], [9.333, 7.058, 16.048], [8.706, 7.337, 20.787], [1.603, 3.269, 24.546], [2.387, 2.209, 14.027], [6.852, 9.666, 24.97], [-0.15, 9.667, 24.971], [0.057, 4.639, 17.728], [4.637, 3.733, 20.194], [1.7, 7.387, 20.88], [1.602, 8.52, 24.547], [3.354, 9.664, 24.969], [-0.146, 4.418, 24.973], [7.252, 9.802, 17.259], [6.854, 1.975, 24.919], [3.307, 1.101, 21.286], [3.353, 1.973, 24.914], [1.604, 4.742, 23.156], [8.603, 2.021, 22.963], [5.104, 8.518, 24.543], [8.602, 8.519, 24.543], [0.48, 1.047, 13.396], [4.747, 6.398, 18.811], [8.382, 2.064, 15.335], [10.112, 5.547, 13.878], [3.59, 6.247, 16.974], [7.491, 7.004, 13.816], [7.09, 3.294, 16.818], [4.821, 6.734, 17.55], [5.663, 7.278, 16.924], [8.43, 0.35, 13.497], [1.738, 6.862, 15.978], [7.731, 2.686, 16.085], [10.128, 7.7, 13.725], [7.144, 5.901, 13.978], [3.568, 2.381, 17.115], [3.283, 8.462, 20.921], [5.729, 8.922, 19.888], [3.463, 1.323, 16.687], [1.72, 8.048, 13.3], [2.964, 6.718, 15.862], [1.444, 1.633, 13.695], [6.489, 10.136, 13.966], [6.878, 6.515, 21.235]]}, "notes_on_the_results": {"known_limit": "Where our DFT code holds a lanthanide's 4f shell in the core, it uses pslibrary's PAW files with an added f projector. That projector was set by agreement with VASP, so a repeat in VASP isn't wholly independent. "}, "run_times": ["melt and quench of 2 cells with the learned potential PET-MAD, 64 runs (167 atoms): 2,157 to 5,094 s each on 4 vCPUs (AMD EPYC, Intel Xeon).", "r²SCAN relaxation in our DFT code, 122 runs (167 atoms): 182 to 1,385 s each on 16 vCPUs (AMD EPYC, Intel Xeon).", "HSE06 single point in our DFT code, 4 runs (167 atoms): 470 to 719 s each on 16 vCPUs (AMD EPYC).", "r²SCAN relaxation in our DFT code (167 atoms): 643 s on 16 vCPUs (AMD EPYC)."]}